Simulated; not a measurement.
{"formula": "LiCo(CO3)2", "space_group": "R-3", "property": "Bader charges", "method": {"name": "r²SCAN+U (U = 2.3 eV on Co), with Bader's analysis of the density", "program": "our DFT code", "known_error": "In our tests on over 100 crystals, our DFT code's and VASP's mean charges of an element differed by 0.01 e in the median, and by about 0.3 e at most, in perchlorates, where our DFT code's match a calculation with all the electrons."}, "notes": ["A Bader charge is not an oxidation state: in a salt it's usually smaller, and in an alloy it also counts how the atoms share the space.", "Our own script averages the atoms' charges, and gives any maximum of the density on a bond between two like atoms of a non-metal or metalloid to those atoms.", "The remaining notes are on the crystal's structure and ground state.", "In a compound of low-spin Fe, Co or Ni without moments, the gap in r²SCAN+U can be too wide as well as too narrow."], "structure": {"cell": {"a": 4.493, "c": 14.623}, "sites": [["Li", "3a", 0, 0, 0], ["Co", "3b", 0, 0, 0.5], ["C", "6c", 0, 0, 0.2412], ["O", "18f", 0.0184, 0.2942, 0.2429]], "relaxed_in": "r²SCAN+U (U = 2.3 eV on Co)", "starting_structure": "a calculated one from the Materials Project"}, "values": {"mean_charges_e": {"Li": 0.92, "Co": 1.61, "C": 2.39, "O": -1.22}, "mean_basin_volumes_Å3": {"Li": 3.1, "Co": 7.2, "C": 2.7, "O": 11.6}}, "ground_state": {"method": "r²SCAN+U", "program": "our DFT code", "energy_above_hull_meV_per_atom": 4, "magnetic_order": "none"}, "notes_on_the_results": {"notes": ["The remaining notes are on the crystal's structure and ground state.", "The crystal's relaxation began in space group P-1 with 10 atoms in the primitive cell, and ended within 0.03 Å of the higher symmetry of space group R-3."]}, "run_times": {"this_property": ["Our DFT code, r²SCAN+U single point with Bader charges (10 atoms, 480 k-points): 16 s on 16 vCPUs (Intel Xeon)."]}}